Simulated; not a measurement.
{"material": "amorphous Ca₀.₆Si₀.₄O₁.₄ on monolayer WSe₂", "family": "amorphous insulators on monolayer channels", "design": {"channel": "WSe2", "host": "Ca", "guest": "Si", "share": 0.4, "nitrogen": 0}, "what": "one periodic stack of amorphous Ca₀.₆Si₀.₄O₁.₄ and monolayer WSe₂, with two interfaces", "formula": "Ca33W12H8O81Se24Si22", "method": "A stack is periodic, with one perfect trigonal prismatic sheet of 12 formula units between the two faces of a film of the insulator. The film was melted and quenched alone by the learned potential PET-MAD, with every mass set to 25 u, and four hydrogens on each face, which extra anions balance (two H₂O in an oxide). Restraints kept it within 21 Å, the anions apart, and each hydrogen on an anion near its face. That potential, with D3's dispersion, laid the sheet on the film and set the stack's height. Then r²SCAN+rVV10 relaxed its atoms for up to about eight steps at Γ, and r²SCAN at one other k-point lined up the sheet and the film's middle by the potentials at their atoms. The insulator's edges are medians over 6 cells of the glass alone, which PET-MAD quenched and r²SCAN relaxed. They are from PBE0 with 1/ε∞ of exact exchange, in one snapshot of PET-MAD's zero-point and 300 K vibrations. The sheet is cut from the 2H crystal, as r²SCAN+rVV10 relaxes that. Its edges are the free sheet's in HSE06, each moved as spin–orbit coupling moves r²SCAN's. The code is our DFT code, but for the crystal, the spin–orbit shifts and the glass's ε∞, which are VASP's.", "check_against_measurements": {"summary": "This method failed its check, against 20 barriers for holes by photoemission on MoS₂ and WS₂ of one or more layers. A change of insulator was 1.31 eV off (root mean square), where 0.5 was allowed and predicting no change gives 1.28. The values were 1.0 eV off, and the worst, one each of TiO₂ and ZnO, 2.5 eV. Three changes of channel on silica were 0.95 eV off, against 0.57. Six conduction edges by internal photoemission were from 0.4 eV too low to 1.4 eV too high. These figures are from before hydrogen was tethered to the anions in the melt. The channel's gap, which the barrier for electrons subtracts, is unchecked, as are the density, the permittivity and the bonds.", "properties": {}}, "caveats": ["The barriers rest on the dipoles of the film's faces, which the potential and the assumed amount of hydrogen set, and the standard errors leave that out. The potential feels no long-range field, and nothing keeps a film unpolarised. So a stack's barriers are for the film's middle, between faces whose own can differ by 2 eV. An insulator that is grown on a sheet may meet it quite differently, and its screening of the sheet's gap isn't included.", "A stack has a gap if r²SCAN gives it over 0.3 eV at its one k-point. The others are averaged in, and the mean is unsound if they are the majority.", "By our own rule, a cell is partly crystallised if its cations' strongest Bragg peak is over half a perfect crystal's. Glassy ones have 0.15 to 0.4 of it, and some lie between.", "The hybrid's gaps of these glasses can miss those of real films by about 2 eV either way. Silica's is 9.9 eV against a measured 8.9 (Afanas'ev and Stesmans, 2000).", "The quick quench leaves defects in some films, such as molecules of water, or silicon with under four anions."], "this_stack": {"electron_barrier_ev": 1.957, "hole_barrier_ev": 3.055, "r2scan_gap_at_one_k_point_ev": 1.656}, "mean_of_all_stacks": {"electron_barrier_ev": 2.675, "hole_barrier_ev": 2.337, "percent_with_a_gap": 100.0}, "partly_crystallised": false, "strongest_bragg_peak_of_the_cations": 0.277, "closest_pair_across_without_hydrogen": {"atoms": "Se–O", "angstrom": 3.13}, "hydrogens_on_no_anion": 0, "quench_ps": 15.0, "structure_from_learned_potential": {"lattice_angstrom": [[11.424, 0.0, 0.0], [-5.712, 9.894, 0.0], [0.0, 0.0, 26.575]], "sites_fractional": [["W", 0.1743, 0.6785, 0.0674], ["Se", 0.8416, 0.3447, 0.0036], ["Se", 0.8413, 0.3445, 0.1281], ["W", 0.3408, 0.0118, 0.0674], ["Se", 0.0086, 0.679, 0.0043], ["Se", 0.0061, 0.6768, 0.1291], ["W", 0.1739, 0.1785, 0.0675], ["Se", 0.8416, 0.8455, 0.0041], ["Se", 0.8397, 0.8442, 0.1297], ["W", 0.3412, 0.5113, 0.0673], ["Se", 0.0074, 0.1773, 0.0045], ["Se", 0.006, 0.1781, 0.129], ["W", 0.5084, 0.8455, 0.0674], ["Se", 0.1755, 0.5129, 0.0051], ["Se", 0.1734, 0.5109, 0.1296], ["W", 0.5061, 0.3453, 0.0664], ["Se", 0.1742, 0.0123, 0.0053], ["Se", 0.1732, 0.0111, 0.1298], ["W", 0.6735, 0.6796, 0.0663], ["Se", 0.3392, 0.3443, 0.0042], ["Se", 0.3408, 0.3447, 0.13], ["W", 0.8395, 0.0108, 0.067], ["Se", 0.5065, 0.6785, 0.0042], ["Se", 0.5076, 0.6783, 0.1298], ["W", 0.6746, 0.1777, 0.0662], ["Se", 0.3415, 0.8452, 0.005], ["Se", 0.341, 0.8449, 0.13], ["W", 0.8407, 0.5115, 0.0661], ["Se", 0.5064, 0.1776, 0.0042], ["Se", 0.51, 0.1809, 0.1283], ["W", 0.0069, 0.8447, 0.0671], ["Se", 0.6737, 0.512, 0.0037], ["Se", 0.6731, 0.5124, 0.1278], ["W", 0.0077, 0.3446, 0.0665], ["Se", 0.6737, 0.0104, 0.004], ["Se", 0.6744, 0.0126, 0.1299], ["O", 0.0802, 0.413, 0.6246], ["O", 0.5104, 0.0173, 0.5666], ["Ca", 0.397, 0.2405, 0.686], ["Ca", 0.6209, 0.6188, 0.7754], ["O", 0.4042, 0.15, 0.5182], ["Ca", 0.6535, 0.5819, 0.2447], ["O", 0.7699, 0.4008, 0.4706], ["Si", 0.7335, 0.3381, 0.6991], ["Si", 0.3739, 0.103, 0.4562], ["O", 0.0186, 0.7179, 0.6792], ["Si", 0.8256, 0.9478, 0.5398], ["Ca", 0.3337, 0.788, 0.4543], ["Ca", 0.9176, 0.2082, 0.7376], ["O", 0.8336, 0.9672, 0.4807], ["Ca", 0.5326, 0.37, 0.3522], ["Si", 0.1705, 0.3574, 0.6499], ["O", 0.4514, 0.6167, 0.7269], ["O", 0.1499, 0.2063, 0.6279], ["O", 0.9401, 0.9378, 0.6567], ["O", 0.3914, 0.3783, 0.5421], ["O", 0.5177, 0.3735, 0.2682], ["Si", 0.6145, 0.8528, 0.2894], ["O", 0.7801, 0.515, 0.3661], ["O", 0.3286, 0.4591, 0.6302], ["O", 0.0923, 0.1783, 0.2524], ["Ca", 0.1293, 0.8738, 0.3841], ["O", 0.5323, 0.424, 0.6283], ["Ca", 0.2052, 0.1895, 0.3913], ["O", 0.9852, 0.393, 0.4456], ["O", 0.6659, 0.6147, 0.4847], ["O", 0.7797, 0.4657, 0.2303], ["O", 0.5516, 0.6242, 0.5739], ["Ca", 0.8523, 0.2693, 0.6035], ["Ca", 0.4242, 0.5927, 0.3358], ["Ca", 0.4909, 0.0004, 0.6638], ["O", 0.0297, 0.2513, 0.8091], ["O", 0.3407, 0.8382, 0.8335], ["O", 0.9774, 0.0464, 0.5672], ["Ca", 0.299, 0.204, 0.2736], ["O", 0.5418, 0.7026, 0.2645], ["O", 0.2271, 0.4858, 0.8359], ["O", 0.313, 0.3624, 0.3385], ["O", 0.274, 0.6065, 0.4019], ["Si", 0.9902, 0.5233, 0.7674], ["O", 0.1828, 0.0339, 0.3315], ["Si", 0.1185, 0.646, 0.5332], ["O", 0.775, 0.9411, 0.277], ["O", 0.1517, 0.2554, 0.4658], ["O", 0.4794, 0.0806, 0.879], ["O", 0.8342, 0.2319, 0.5202], ["O", 0.4747, 0.4256, 0.8112], ["O", 0.7717, 0.4399, 0.6484], ["O", 0.2352, 0.1524, 0.7434], ["Si", 0.6652, 0.4243, 0.6058], ["Ca", 0.4819, 0.7927, 0.561], ["O", 0.8815, 0.7729, 0.3946], ["Ca", 0.5688, 0.3852, 0.4874], ["O", 0.2128, 0.0277, 0.4514], ["Ca", 0.6732, 0.794, 0.4251], ["Ca", 0.5502, 0.1656, 0.7926], ["O", 0.7324, 0.111, 0.4064], ["O", 0.3794, 0.0405, 0.7279], ["Ca", 0.9725, 0.9707, 0.3036], ["Ca", 0.3201, 0.8528, 0.2678], ["Si", 0.7788, 0.6561, 0.3546], ["Ca", 0.109, 0.3468, 0.3099], ["O", 0.1239, 0.7166, 0.5864], ["O", 0.106, 0.726, 0.4851], ["Si", 0.4746, 0.1345, 0.5699], ["O", 0.4382, 0.2482, 0.4278], ["O", 0.9773, 0.4515, 0.8208], ["Ca", 0.6465, 0.042, 0.487], ["O", 0.8047, 0.9705, 0.7378], ["Ca", 0.6091, 0.2435, 0.2552], ["Ca", 0.9375, 0.1633, 0.4364], ["O", 0.9097, 0.342, 0.3109], ["Si", 0.5105, 0.7456, 0.6908], ["O", 0.9023, 0.1411, 0.6513], ["O", 0.8345, 0.7058, 0.2982], ["O", 0.1014, 0.7385, 0.2468], ["Ca", 0.2068, 0.4643, 0.4673], ["O", 0.5283, 0.8159, 0.4786], ["O", 0.3019, 0.8283, 0.36], ["Si", 0.6616, 0.9359, 0.7712], ["O", 0.6653, 0.7797, 0.6716], ["O", 0.619, 0.2915, 0.5709], ["Si", 0.8883, 0.3747, 0.4927], ["O", 0.6196, 0.805, 0.8045], ["O", 0.5995, 0.2146, 0.3365], ["Si", 0.9902, 0.0856, 0.6275], ["O", 0.7092, 0.9565, 0.568], ["Si", 0.6883, 0.6527, 0.542], ["O", 0.8428, 0.7631, 0.7289], ["Si", 0.2076, 0.6608, 0.3597], ["O", 0.2181, 0.9089, 0.9046], ["Ca", 0.248, 0.3331, 0.7828], ["O", 0.879, 0.3978, 0.7293], ["Si", 0.0668, 0.3828, 0.8423], ["Ca", 0.1993, 0.1667, 0.5253], ["Si", 0.4391, 0.4669, 0.5914], ["O", 0.5502, 0.9517, 0.2772], ["Ca", 0.9657, 0.7606, 0.6061], ["O", 0.6891, 0.0819, 0.787], ["Ca", 0.1634, 0.6294, 0.6581], ["O", 0.2176, 0.5985, 0.3063], ["O", 0.9973, 0.1451, 0.3577], ["O", 0.9772, 0.4933, 0.5354], ["O", 0.5439, 0.8817, 0.7252], ["Ca", 0.9152, 0.6154, 0.4384], ["O", 0.9292, 0.6259, 0.7729], ["O", 0.1379, 0.5979, 0.7435], ["O", 0.5896, 0.835, 0.3516], ["O", 0.613, 0.3345, 0.7309], ["O", 0.3782, 0.0674, 0.2375], ["Ca", 0.9462, 0.554, 0.2935], ["O", 0.394, 0.1217, 0.6202], ["Si", 0.9834, 0.7512, 0.7333], ["Ca", 0.5262, 0.0062, 0.3652], ["O", 0.1076, 0.8861, 0.7568], ["Ca", 0.8052, 0.1202, 0.3222], ["O", 0.1571, 0.3452, 0.7091], ["O", 0.2548, 0.6358, 0.5253], ["O", 0.3041, 0.0502, 0.8189], ["O", 0.7436, 0.5592, 0.5711], ["O", 0.4467, 0.0172, 0.4464], ["O", 0.6967, 0.1957, 0.6745], ["Si", 0.2509, 0.0268, 0.7599], ["O", 0.8163, 0.7995, 0.5546], ["Ca", 0.3386, 0.6754, 0.7926], ["O", 0.6208, 0.6092, 0.366], ["Si", 0.8132, 0.8688, 0.6975], ["O", 0.0203, 0.3443, 0.9013], ["O", 0.4169, 0.7575, 0.6477], ["Si", 0.3283, 0.9542, 0.8591], ["Ca", 0.7908, 0.3267, 0.3822], ["O", 0.0595, 0.64, 0.3729], ["H", 0.0547, 0.7807, 0.2324], ["H", 0.0542, 0.171, 0.2195], ["H", 0.3563, 0.0572, 0.2023], ["H", 0.8392, 0.483, 0.2022], ["H", 0.4612, 0.4222, 0.8471], ["H", 0.0826, 0.411, 0.9245], ["H", 0.1579, 0.8129, 0.9061], ["H", 0.5303, 0.0527, 0.8998]]}, "structure_after_r2scan": {"lattice_angstrom": [[11.424, 0.0, 0.0], [-5.712, 9.894, 0.0], [0.0, 0.0, 26.575]], "sites_fractional": [["W", 0.2005, 0.7147, 0.0663], ["Se", 0.8665, 0.3809, 0.0026], ["Se", 0.8681, 0.3801, 0.1277], ["W", 0.3672, 0.0479, 0.0666], ["Se", 0.0336, 0.7141, 0.0034], ["Se", 0.0325, 0.7135, 0.1284], ["W", 0.2007, 0.2149, 0.0664], ["Se", 0.8677, 0.8821, 0.0028], ["Se", 0.867, 0.8813, 0.1289], ["W", 0.3675, 0.5482, 0.066], ["Se", 0.0344, 0.2135, 0.0031], ["Se", 0.0332, 0.2151, 0.1285], ["W", 0.5342, 0.8813, 0.0665], ["Se", 0.2015, 0.5492, 0.0032], ["Se", 0.2, 0.5474, 0.1289], ["W", 0.5328, 0.3817, 0.0656], ["Se", 0.2013, 0.049, 0.0036], ["Se", 0.1992, 0.0474, 0.1292], ["W", 0.7002, 0.7159, 0.0654], ["Se", 0.366, 0.381, 0.003], ["Se", 0.3675, 0.3818, 0.1293], ["W", 0.867, 0.0478, 0.066], ["Se", 0.5333, 0.7153, 0.0029], ["Se", 0.5338, 0.7144, 0.1292], ["W", 0.7005, 0.2143, 0.0655], ["Se", 0.3681, 0.8818, 0.0039], ["Se", 0.3672, 0.8804, 0.1294], ["W", 0.8662, 0.5472, 0.0656], ["Se", 0.5327, 0.2142, 0.0031], ["Se", 0.5359, 0.2172, 0.1284], ["W", 0.0335, 0.8813, 0.0659], ["Se", 0.6997, 0.5483, 0.0027], ["Se", 0.6994, 0.5489, 0.1277], ["W", 0.0342, 0.3811, 0.0653], ["Se", 0.7001, 0.0472, 0.003], ["Se", 0.7008, 0.0484, 0.1291], ["O", 0.0667, 0.3986, 0.6262], ["O", 0.5249, 0.026, 0.5734], ["Ca", 0.3806, 0.2306, 0.6872], ["Ca", 0.6076, 0.6044, 0.776], ["O", 0.4021, 0.1386, 0.5195], ["Ca", 0.6536, 0.5767, 0.2473], ["O", 0.7616, 0.3873, 0.47], ["Si", 0.7184, 0.3234, 0.7007], ["Si", 0.3731, 0.0966, 0.4572], ["O", 0.0062, 0.7064, 0.678], ["Si", 0.8269, 0.9436, 0.5395], ["Ca", 0.3402, 0.7813, 0.4519], ["Ca", 0.9072, 0.1954, 0.7384], ["O", 0.8369, 0.9646, 0.4806], ["Ca", 0.5326, 0.3632, 0.3533], ["Si", 0.1597, 0.3482, 0.6517], ["O", 0.4477, 0.6084, 0.7251], ["O", 0.1439, 0.1969, 0.6315], ["O", 0.9349, 0.9263, 0.6584], ["O", 0.3855, 0.3684, 0.5439], ["O", 0.5181, 0.3674, 0.2692], ["Si", 0.6121, 0.8427, 0.2905], ["O", 0.7807, 0.5066, 0.3657], ["O", 0.3173, 0.4513, 0.6306], ["O", 0.0929, 0.1664, 0.252], ["Ca", 0.1289, 0.8646, 0.3884], ["O", 0.5225, 0.4175, 0.6306], ["Ca", 0.2045, 0.1819, 0.3915], ["O", 0.9808, 0.3852, 0.4453], ["O", 0.6535, 0.6045, 0.4859], ["O", 0.7796, 0.4647, 0.2303], ["O", 0.5408, 0.6167, 0.5754], ["Ca", 0.7737, 0.1744, 0.6007], ["Ca", 0.4214, 0.5822, 0.3361], ["Ca", 0.465, 0.9835, 0.6667], ["O", 0.016, 0.2412, 0.8116], ["O", 0.3202, 0.8242, 0.8303], ["O", 0.9766, 0.036, 0.569], ["Ca", 0.3004, 0.1956, 0.2748], ["O", 0.5388, 0.693, 0.2651], ["O", 0.2192, 0.477, 0.8339], ["O", 0.3114, 0.3522, 0.3382], ["O", 0.2717, 0.5951, 0.4019], ["Si", 0.9778, 0.5101, 0.7659], ["O", 0.1829, 0.0228, 0.3331], ["Si", 0.121, 0.6542, 0.5295], ["O", 0.7731, 0.9287, 0.2783], ["O", 0.1508, 0.2511, 0.465], ["O", 0.4634, 0.0615, 0.8779], ["O", 0.8333, 0.2292, 0.5209], ["O", 0.4606, 0.4079, 0.8103], ["O", 0.7578, 0.4314, 0.6526], ["O", 0.214, 0.1358, 0.7436], ["Si", 0.6572, 0.4195, 0.6087], ["Ca", 0.4797, 0.7911, 0.5615], ["O", 0.879, 0.7613, 0.3972], ["Ca", 0.5661, 0.3773, 0.4896], ["O", 0.212, 0.0255, 0.4527], ["Ca", 0.6748, 0.7853, 0.4253], ["Ca", 0.5337, 0.1475, 0.7924], ["O", 0.7317, 0.1028, 0.4051], ["O", 0.3604, 0.0262, 0.7296], ["Ca", 0.9738, 0.9612, 0.3032], ["Ca", 0.3191, 0.8494, 0.2685], ["Si", 0.7799, 0.648, 0.3555], ["Ca", 0.1076, 0.3371, 0.3088], ["O", 0.1214, 0.7224, 0.5829], ["O", 0.1182, 0.7351, 0.4796], ["Si", 0.4702, 0.1304, 0.5726], ["O", 0.4385, 0.2423, 0.4293], ["O", 0.9729, 0.4489, 0.821], ["Ca", 0.6491, 0.0394, 0.4835], ["O", 0.7942, 0.9566, 0.7399], ["Ca", 0.6126, 0.242, 0.2557], ["Ca", 0.9387, 0.1597, 0.435], ["O", 0.9075, 0.3325, 0.3098], ["Si", 0.5029, 0.738, 0.6895], ["O", 0.8913, 0.1227, 0.6541], ["O", 0.8386, 0.7017, 0.2996], ["O", 0.1026, 0.7293, 0.2452], ["Ca", 0.2018, 0.4581, 0.469], ["O", 0.5337, 0.8134, 0.4804], ["O", 0.3013, 0.8181, 0.3606], ["Si", 0.6497, 0.9225, 0.7722], ["O", 0.6586, 0.779, 0.6691], ["O", 0.6105, 0.2877, 0.5731], ["Si", 0.8854, 0.3708, 0.493], ["O", 0.6038, 0.79, 0.805], ["O", 0.5966, 0.2067, 0.3365], ["Si", 0.9858, 0.0753, 0.6297], ["O", 0.7152, 0.9624, 0.5679], ["Si", 0.6765, 0.6444, 0.543], ["O", 0.8263, 0.7473, 0.7279], ["Si", 0.2062, 0.6506, 0.3594], ["O", 0.2058, 0.8941, 0.9059], ["Ca", 0.2326, 0.3153, 0.7851], ["O", 0.8631, 0.3785, 0.7314], ["Si", 0.059, 0.3775, 0.8425], ["Ca", 0.1959, 0.1594, 0.5241], ["Si", 0.4294, 0.4586, 0.5929], ["O", 0.5491, 0.9422, 0.2779], ["Ca", 0.9573, 0.7546, 0.6051], ["O", 0.6771, 0.068, 0.7885], ["Ca", 0.1449, 0.6132, 0.6539], ["O", 0.216, 0.588, 0.3062], ["O", 0.9972, 0.1374, 0.3569], ["O", 0.976, 0.5062, 0.5286], ["O", 0.5337, 0.8711, 0.7255], ["Ca", 0.9173, 0.6022, 0.4384], ["O", 0.9132, 0.6096, 0.7709], ["O", 0.124, 0.5853, 0.7406], ["O", 0.586, 0.8248, 0.3527], ["O", 0.5973, 0.3188, 0.7327], ["O", 0.3837, 0.0642, 0.2371], ["Ca", 0.9475, 0.5474, 0.2933], ["O", 0.3819, 0.1123, 0.6213], ["Si", 0.9673, 0.7363, 0.732], ["Ca", 0.5245, 0.9994, 0.3644], ["O", 0.0886, 0.8699, 0.7577], ["Ca", 0.8044, 0.1104, 0.3213], ["O", 0.1497, 0.3367, 0.7113], ["O", 0.2553, 0.6385, 0.525], ["O", 0.2835, 0.0363, 0.8201], ["O", 0.734, 0.5534, 0.5732], ["O", 0.4456, 0.0105, 0.4464], ["O", 0.6742, 0.1779, 0.6766], ["Si", 0.231, 0.0117, 0.7611], ["O", 0.8045, 0.7918, 0.5549], ["Ca", 0.3265, 0.6644, 0.7896], ["O", 0.6212, 0.6015, 0.3654], ["Si", 0.8037, 0.8595, 0.6976], ["O", 0.0183, 0.346, 0.9022], ["O", 0.4076, 0.7504, 0.6472], ["Si", 0.3103, 0.9386, 0.8587], ["Ca", 0.7881, 0.3175, 0.3816], ["O", 0.0581, 0.6296, 0.3723], ["H", 0.0535, 0.7702, 0.2318], ["H", 0.0544, 0.161, 0.2193], ["H", 0.3598, 0.0541, 0.202], ["H", 0.8431, 0.488, 0.2031], ["H", 0.4509, 0.4049, 0.8465], ["H", 0.06, 0.4275, 0.922], ["H", 0.1318, 0.8028, 0.9051], ["H", 0.5163, 0.0312, 0.8961]]}, "definitions": "The barrier for holes is the channel's valence edge less the insulator's, and that for electrons is the insulator's conduction edge less the channel's. By our own rule, the glass's valence edge passes over one filled level for every 20 anions, which in oxides usually puts it 0.2 to 0.7 eV under the highest, and with nitrogen can put it further. Its conduction edge passes over up to as many empty levels that are spread over fewer than ten atoms.", "run_times": ["r²SCAN and HSE06 on the channel in our DFT code, 2 runs (3 to 12 atoms): 24 to 45 s each on 16 vCPUs (AMD EPYC, Intel Xeon).", "melt, quench and vibrations of the glass with PET-MAD, 6 runs (113 atoms): 1,828 to 2,548 s each on 4 vCPUs (AMD EPYC).", "r²SCAN relaxation of the glass in our DFT code, 6 runs (113 atoms): 233 to 663 s each on 16 vCPUs (AMD EPYC, Intel Xeon).", "levels of the glass in our DFT code, once with HSE06 and twice with dielectric-dependent PBE0, 6 runs (113 atoms): 206 to 513 s each on 16 vCPUs (AMD EPYC, Intel Xeon).", "melt and quench of the film with PET-MAD, 16 runs (144 atoms): 1,176 to 3,022 s each on 4 vCPUs (AMD EPYC, Intel Xeon).", "relaxation of the sheet on the film with PET-MAD and D3, 16 runs (180 atoms): 320 to 656 s each on 4 vCPUs (AMD EPYC, Intel Xeon).", "r²SCAN+rVV10 relaxation of the stack in our DFT code, 16 runs (180 atoms): 82 to 363 s each on 16 vCPUs (AMD EPYC, Intel Xeon)."]}